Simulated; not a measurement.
{"formula": "YSeF", "space_group": "P-6m2", "property": "refractive index and optical absorption", "method": {"name": "r²SCAN by independent particles, moved to HSE06's gap, without excitons, local fields, phonons or spin–orbit coupling", "program": "dft", "known_error": "In our tests on 54 crystals with direct gaps over 1.2 eV, it missed the refractive index measured below the gap by 3% on average, while Abbe numbers were about a quarter too high, and absorption near the edge was often only half the measured."}, "notes": ["The onsets share the error of HSE06's gap. In our tests on 150 semiconductors to which it gave 1 to 4 eV, HSE06 missed the measured gap by 0.3 eV on average, and was up to about 1 eV too narrow in ionic ones.", "The remaining notes are on the crystal's structure and ground state.", "The gap in r²SCAN is typically 20 to 30% too narrow, by our tests."], "caution": "Some of these results are doubtful; see the notes after them.", "values": {"refractive_index_at_long_wavelengths": 2.4, "electronic_permittivity": 5.75, "refractive_index_at_589_nm": 2.56, "refractive_index_at_589_nm_by_polarisation": {"across c": 2.54, "along c": 2.59}, "birefringence_at_long_wavelengths": 0.085, "birefringence_at_589_nm": 0.053, "abbe_number": null, "onset_of_direct_absorption_at_1_per_μm_eV": 2.35, "onset_above_band_gap_eV": 0.04, "onset_of_direct_absorption_at_10_per_μm_eV": 3.94, "direct_absorption_at_589_nm_per_μm": 0, "efficiency_of_an_ideal_solar_cell_0.5_μm_thick_by_direct_absorption_percent": 14.7}, "structure": {"cell": {"a": 3.974, "c": 4.008}, "sites": [["Y", "1a", 0, 0, 0], ["Se", "1d", "1/3", "2/3", 0.5], ["F", "1e", "2/3", "1/3", 0]], "relaxed_in": "r²SCAN", "starting_structure": "a calculated one from the Alexandria database"}, "ground_state": {"method": "r²SCAN", "program": "dft", "energy_above_hull_meV_per_atom": 25, "magnetic_order": "none"}, "notes_on_the_results": {"notes": ["Every transition is moved up by 0.43 eV, which makes the least direct gap 2.31 eV, as in HSE06. That is also its band gap.", "The transition across r²SCAN's least direct gap, at Γ, is allowed: its Kane energy 2|p|²/m is 2.70 eV, as a mean over polarisations (4.0 across c and 0.00 along c). That is summed over the 2 transitions within about 0.03 eV of the lowest.", "Some polarisation reaches 1 per μm at 2.33 eV, and at 2.59 eV all of them do, a spread of 0.26 eV. By axis, it is first reached at 2.33 eV across c and 2.59 eV along c.", "Up to 9 eV, the mean ε₂, smoothed by 0.1 eV, has a peak of 11 at 6.4 eV.", "The mean index rises by 0.1508 from 656 to 486 nm, for an Abbe number of 10.3, which doesn't count, since the crystal absorbs at or near those wavelengths.", "Sunlight (AM1.5G) offers 8.8 mA/cm² above the band gap of 2.31 eV, of which a film 500 nm thick on a mirror, with no reflection at its front, absorbs 7.9. With only the radiative loss of a perfect absorber with that gap, a film's efficiency would be 14.7%.", "Spin–orbit coupling, which is left out, narrows the least direct gap by 0.14 eV, and may move the onsets by as much.", "The remaining notes are on the crystal's structure and ground state.", "Another structure of this formula, one from the Materials Project in space group P2_1/m, lies 12 meV per atom below the crystal."]}, "run_times": {"this_property": ["HSE06 single point (3 atoms, 6×6×6 k-mesh): 9 s on 16 vCPUs (Intel Xeon).", "r²SCAN single point with independent-particle optics (3 atoms, 7×7×7 k-mesh, 34 bands, k·p interpolation between the k-points): 21 s on 4 vCPUs (Intel Xeon).", "r²SCAN single point with independent-particle optics (3 atoms, 7×7×7 k-mesh, 1 k-point for the optics, 11 empty bands): 7 s on 4 vCPUs (Intel Xeon).", "Together these used 4.3 vCPU-minutes."]}}